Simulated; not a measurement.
{"formula": "CeNiSn2", "space_group": "Cmcm", "property": "a calculation that gave no result", "of": {"calculation": "the Raman spectrum"}, "method": {"name": "the Raman spectrum, for the crystal as relaxed in r²SCAN", "program": "dft"}, "notes": ["The remaining notes are on the crystal's structure and ground state.", "r²SCAN leaves the 4f electron of trivalent Ce at the Fermi level, which can make an insulator a metal. A partly filled 4f shell has several states in r²SCAN, and a calculation can end in one that is up to 0.1 eV per atom above the lowest.", "r²SCAN can give a metal moments that are too large, or that the real one lacks, and can choose the wrong order."], "caution": "The crystal's structure or ground state is in some doubt; see the notes after the results.", "structure": {"cell": {"a": 4.49, "b": 18.172, "c": 4.533}, "sites": [["Ce", "4c", 0, 0.1108, 0.25], ["Ni", "4c", 0, 0.3179, 0.25], ["Sn", "4c", 0, 0.4534, 0.25], ["Sn", "4c", 0, 0.7493, 0.25]], "relaxed_in": "r²SCAN", "starting_structure": "a calculated one from the Materials Project"}, "ground_state": {"method": "r²SCAN", "program": "dft", "energy_above_hull_meV_per_atom": 0, "magnetic_order": "antiferromagnetic", "kind_of_order_is_decided_in_this_method": false}, "notes_on_the_results": {"notes": ["It was stopped before it finished.", "The remaining notes are on the crystal's structure and ground state.", "The magnetic order is undecided, since the states that were compared may fill their orbitals differently."]}, "run_times": {"this_calculation": ["r²SCAN finite-difference Γ-point phonons with their ground state, with its SCF unconverged (16 atoms, 240 k-points, spin-polarised): 24 min on 16 vCPUs (Intel Xeon).", "r²SCAN finite-difference Γ-point phonons with their ground state, unfinished (16 atoms, 240 k-points, spin-polarised): 5.2 h on 32 vCPUs (Intel Xeon).", "Together these used 172 vCPU-hours."]}}